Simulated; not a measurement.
{"formula": "Ca8PtN4", "space_group": "F-43m", "property": "lattice thermal conductivity", "of": {"temperature_K": 300}, "method": {"name": "the phonons' Boltzmann equation with three-phonon, four-phonon and isotope scattering, and wave-like tunnelling between branches, on forces from r²SCAN", "program": "The DFT code, phono3py 4.13 and FourPhonon 1.3, with our own scripts for the force constants", "known_error": "In our test of r²SCAN near 300 K on 7 crystals with such strongly damped phonons, it was typically a factor of 1.4 from the measured value, and mostly too low."}, "notes": ["The crystal is taken as perfectly ordered, and any mixing of its elements on one kind of site, as in a solid solution, would usually lower the conductivity, and greatly if their masses differ widely.", "The conductivity is a mean over directions, for the perfect lattice as it is at 0 K, whether or not that survives to this temperature.", "The force constants were fitted to the forces in 60 randomly displaced supercells, with Born charges found by perturbation theory with r²SCAN.", "The strongest bonds set the cubic forces' share, which says little of a loosely held atom.", "The carriers' medians are weighted by the heat that each mode carries, and that of the free path needn't be the product of the other two. These medians follow whichever modes still carry the heat, so more scattering can raise them.", "Branches are counted from the lowest at each wavevector.", "The phonons' mesh has 729 wavevectors, and a listed mode's share of the heat is that of all its equivalent wavevectors together. The modes nearest Γ also stand for the longer waves that the mesh misses, so their shares, and those of the lowest frequencies, depend on the mesh.", "Tunnelling between branches is in the conductivity, and is left out of the shares of the heat and of the medians.", "An element's sites are numbered in the order in which the structure lists them.", "Wavevectors q are in the reciprocal axes of the conventional cell.", "The values leave out spin–orbit coupling.", "The remaining notes are on the crystal's structure and ground state.", "With spin–orbit coupling a gap in r²SCAN is usually too narrow, so it needn't be nearer the real one than the gap without."], "caution": "Some of these results are doubtful; see the notes after them.", "values": {"conductivity_W_per_m_K": 0.91, "isotopically_pure_conductivity_W_per_m_K": 0.91, "conductivity_in_100_nm_grains_W_per_m_K": 0.85, "frequency_below_which_heat_is_carried_in_100_nm_grains_cm-1": {"50%": 94, "90%": 226}, "percent_of_heat_by_the_lowest_three_branches_in_100_nm_grains": 31, "lattice_thermal_diffusivity_mm2_per_s": 0.56, "isochoric_heat_capacity_MJ_per_m3_K": 1.63, "heat_carriers": {"median_free_path_nm": 3.9, "median_speed_km_per_s": 1.7, "median_lifetime_ps": 1.9, "percent_of_heat_capacity_that_carries_half_the_heat": 2.9}, "frequency_below_which_heat_is_carried_cm-1": {"50%": 88, "90%": 219}, "percent_of_heat_by_frequency_cm-1": {"0 to 50": 35, "50 to 100": 24, "100 to 150": 22, "150 to 200": 7, "200 to 250": 4, "250 to 300": 1, "300 to 350": 2, "over 350": 4}, "percent_of_heat_by_branch": {"1": 11, "2": 13, "3": 12, "4": 6, "5": 16, "6": 16, "7 to 39": 27}, "modes_that_carry_the_most_heat": [{"branch": 3, "at": "q = (2/9, 0, 0)", "equivalent_wavevectors": 6, "frequency_cm-1": 29, "speed_km_per_s": 3.6, "lifetime_ps": 9.3, "percent_of_heat": 3.8}, {"branch": 3, "at": "q = (1/9, 1/9, 1/9)", "equivalent_wavevectors": 8, "frequency_cm-1": 28, "speed_km_per_s": 4.0, "lifetime_ps": 5.1, "percent_of_heat": 3.5}, {"branch": 2, "at": "q = (1/9, 1/9, 1/9)", "equivalent_wavevectors": 8, "frequency_cm-1": 10, "speed_km_per_s": 1.6, "lifetime_ps": 24, "percent_of_heat": 2.6}, {"branch": 1, "at": "q = (1/9, 1/9, 1/9)", "equivalent_wavevectors": 8, "frequency_cm-1": 10, "speed_km_per_s": 1.6, "lifetime_ps": 24, "percent_of_heat": 2.6}, {"branch": 1, "at": "q = (2/9, 2/9, 0)", "equivalent_wavevectors": 12, "frequency_cm-1": 14, "speed_km_per_s": 1.4, "lifetime_ps": 28, "percent_of_heat": 2.5}, {"branch": 1, "at": "q = (2/9, 0, 0)", "equivalent_wavevectors": 6, "frequency_cm-1": 15, "speed_km_per_s": 1.8, "lifetime_ps": 24, "percent_of_heat": 2.4}, {"branch": 2, "at": "q = (2/9, 0, 0)", "equivalent_wavevectors": 6, "frequency_cm-1": 15, "speed_km_per_s": 1.8, "lifetime_ps": 24, "percent_of_heat": 2.4}, {"branch": 6, "at": "q = (4/9, 2/9, 2/9)", "equivalent_wavevectors": 24, "frequency_cm-1": 108, "speed_km_per_s": 3.6, "lifetime_ps": 1.8, "percent_of_heat": 1.9}], "heat_capacity_weighted_anharmonic_linewidth_percent_of_frequency": 5.2, "cubic_forces_at_classical_thermal_displacements_percent_of_harmonic": 17, "four_phonon_percent_of_heat_carrying_phonons_scattering": 4, "tunnelling_percent_of_conductivity": 30}, "structure": {"cell": {"a": 10.546}, "sites": [["Ca", "16e", 0.1454, 0.1454, 0.1454], ["Ca", "16e", 0.608, 0.608, 0.608], ["Pt", "4a", 0, 0, 0], ["N", "16e", 0.3765, 0.3765, 0.3765]], "relaxed_in": "r²SCAN", "starting_structure": "a calculated one from the Alexandria database"}, "ground_state": {"method": "r²SCAN", "program": "dft", "energy_above_hull_meV_per_atom": 88, "magnetic_order": "none"}, "notes_on_the_results": {"notes": ["The conductivity would be 3% higher without four-phonon scattering, and unchanged in the relaxation-time approximation.", "Our own correction for the longest sound waves, which phono3py's mesh samples poorly, gives 6% of the conductivity.", "The grains' walls are taken to scatter every phonon. The conductivity in grains includes 0.28 W/(m K) of tunnelling, which was calculated again with the walls' scattering added to the modes' widths.", "Tunnelling isn't calculated again for the mean values without four-phonon scattering and with one isotope of each element, but is held at 0.28 W/(m K).", "By the fitted force constants, the lowest optical mode at Γ is 63 cm⁻¹, with 58% of its kinetic energy on Pt and 37% on Ca (25% on Ca2 and 12% on Ca1); and the lowest mode of the waves that double the cell, at L, is 26 cm⁻¹, moving the atoms mostly across the wavevector, with 67% of its kinetic energy on Pt and 29% on Ca (20% on Ca1). Under 40 cm⁻¹ the fit can be off by tens of cm⁻¹, and can hide a weak instability. A mode can be low because its atoms are heavy, so these shares needn't show which atom is held most loosely.", "At 300 K its phonons are strongly damped. Heat then also shifts their frequencies, which is left out, and can change the value by a third or more.", "A separate calculation of its harmonic spectrum, by frozen waves, found no imaginary mode at its own wavevectors.", "The remaining notes are on the crystal's structure and ground state.", "At its size, the gap in r²SCAN is typically 20 to 40% too narrow, by our tests, and can be under half the real one."]}, "run_times": {"this_property": ["Drawing of randomly displaced supercells: 1 s on 4 vCPUs (AMD EPYC).", "r²SCAN single point, 64 runs: from 6 s (39 atoms, 9 k-points) to 54 s (65 atoms, 12 k-points) on 16 vCPUs, summing to 20 min.", "r²SCAN DFPT permittivity and Born charges with their ground state (13 atoms, 5×5×5 k-mesh, further k-points of its own for the field's response): 43 s on 16 vCPUs (Intel Xeon).", "phono3py and FourPhonon, phonon Boltzmann transport with three-phonon scattering and randomly sampled four-phonon processes, after a fit of force constants to given forces (13 atoms, 729 three-phonon q-points): 78 s on 16 vCPUs (Intel Xeon).", "Together these used 5.9 vCPU-hours."]}}